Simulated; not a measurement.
{"formula": "La1.75Gd0.25O3", "space_group": "Ia-3", "property": "random alloy", "of": {"alloy": "(La1-xGdx)2O3", "x": 0.125}, "method": {"name": "r²SCAN on a special quasirandom cell of 40 atoms, at 0 K and without the entropy of mixing; the gap is HSE06's without spin–orbit coupling, from that cell's highest filled level to its lowest empty one", "program": "The DFT code, and icet 4.0 for the arrangement"}, "notes": ["The gap is that of one small arrangement, whose outermost levels may lie on a few atoms, so it can differ in a larger cell.", "r²SCAN can choose the wrong magnetic order for an end member, or give one to a crystal that really has none.", "The cell holds only 2 Gd atoms, so it is a rough stand-in for a random alloy.", "The distances are means over each shared site's 6 nearest atoms.", "Gd could take 2 kinds of site, and which it prefers wasn't sought.", "The formation energy is relative to double hcp La, ferromagnetic hcp Gd and O₂ molecules."], "values": {"band_gap_eV": 4.85, "mixing_energy_meV_per_atom": 5.7, "interaction_parameter_eV_per_shared_site": 0.129, "formation_energy_eV_per_atom": -3.68, "net_spin_moment_μB_per_atom": 0.0, "mean_sizes_of_spin_moments_in_atomic_spheres_μB": {"Gd": 6.87}, "density_g_per_cm3": 6.07, "volume_Å3_per_atom": 18.07, "volume_above_vegards_law_percent": 0.0, "mean_nearest_neighbour_distances_Å": {"La–O": 2.44, "Gd–O": 2.36}}, "structure": {"cell": {"a": 11.307}, "sites": [[{"La": 0.875, "Gd": 0.125}, "8a", 0, 0, 0], [{"La": 0.875, "Gd": 0.125}, "24d", 0.2794, 0, 0.25], ["O", "48e", 0.101, 0.1388, 0.6284]], "relaxed_in": "r²SCAN", "starting_structure": "one between the relaxed La2O3 and Gd2O3, both begun in the structure of La2O3, which is a calculated one from the Materials Project"}, "ground_state": {"method": "r²SCAN", "program": "dft", "energy_above_hull_meV_per_atom": 8}, "notes_on_the_results": {"notes": ["The cell's spins were started in the ferrimagnetic order that was found for Gd2O3. No other start was tried, so a lower state may exist, and a real alloy's spins may be disordered. The mixing energy is taken from each end member's own lowest state, which for La2O3 has no moments.", "The structure is the supercell's average, in La2O3's symmetry, and the atoms lie up to 0.12 Å from its sites. A learned potential took the relaxation's first steps, and DFT finished it.", "Another structure of this formula, one built by analogy with a form of DyY₇O₁₂, in space group I2_12_12_1, is level with the crystal, and has nearly the same volume."], "on_the_method": {"known_error": "In our tests on crystals other than halides to which it gave 4 to 6 eV, HSE06 missed 14 measured band gaps by 0.4 eV on average, nearly always too narrow, and 28 edges of absorption by as much, either way."}}, "run_times": {"this_property": ["The learned potential PET-MAD, first guess at the structure, which DFT may not use (40 atoms): 15 s on 4 vCPUs (AMD EPYC).", "r²SCAN single point, 61 runs: from 11 s (40 atoms, 4×4×4 k-mesh) to 2.0 min (40 atoms, 4×4×4 k-mesh, spin-polarised) on 16 vCPUs (AMD EPYC), summing to 31 min.", "r²SCAN single point (40 atoms, 16 k-points, spin-polarised, light settings): 38 s on 4 vCPUs (AMD EPYC).", "r²SCAN relaxation, 3 runs (40 atoms): from 13 s (3×3×3 k-mesh, 6 steps) to 67 s (18 k-points, spin-polarised, 4 steps) on 16 vCPUs (AMD EPYC), summing to 97 s.", "r²SCAN single point with band energies, 7 runs (40 atoms): from 12 s (3×3×3 k-mesh, bands at 19 k-points) to 3.1 min (4×4×4 k-mesh, bands at 29 k-points, spin-polarised) on 16 vCPUs (AMD EPYC), summing to 9.4 min.", "The learned potential PET-OMat, first guess at the structure, which DFT may not use (40 atoms): 12 s on 4 vCPUs (AMD EPYC).", "The learned potential PET-OMat, relaxations of the shaken end members, with the choice of their supercell (40 atoms): 27 s on 4 vCPUs (AMD EPYC).", "icet and the learned potential PET-OMat, search for a special quasirandom structure, and its relaxation to start DFT from (40 atoms): 38 s on 4 vCPUs (AMD EPYC).", "HSE06 single point with band energies (40 atoms, 8 k-points, bands at 4 k-points, spin-polarised): 2.2 min on 32 vCPUs (AMD EPYC).", "Together these used 13 vCPU-hours.", "Its runs, timed or not, include those on its pure end members."]}}